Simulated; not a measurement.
{"formula": "La2Au4Al3Ge", "space_group": "P-4m2", "property": "electric field gradients and quadrupole couplings", "method": {"name": "r²SCAN", "program": "dft", "known_error": "These runs use's own PAW data, which differ from the ground state's."}, "notes": ["The gradients are for atoms at rest. Vzz is the tensor's principal value of largest size. A coupling is the size of eQVzz/h, for the isotope's tabulated quadrupole moment Q (Stone, IAEA, INDC(NDS)-0833, 2021). A site's number counts its element's sites in the structure's order.", "Spin–orbit coupling is left out, which can move the gradients at and beside Au. In our tests it moved some heavy elements' by next to nothing, and Bi's in Bi₂Se₃ by over half."], "caution": "Some of these results are doubtful; see the notes after them.", "values": {"sites": {"La": {"Vzz_1e21_V_per_m2": 5.78, "asymmetry": 0.75, "isotope": "139La", "quadrupole_coupling_size_MHz": 28.8, "highest_NQR_line_MHz": 5.8}, "Au1": {"Vzz_1e21_V_per_m2": -13.1, "asymmetry": 0.0, "Vzz_axis": "along c", "isotope": "197Au", "quadrupole_coupling_size_MHz": 173, "highest_NQR_line_MHz": 86.4}, "Au2": {"Vzz_1e21_V_per_m2": -11.2, "asymmetry": 0.0, "Vzz_axis": "along c", "isotope": "197Au", "quadrupole_coupling_size_MHz": 148, "highest_NQR_line_MHz": 74.1}, "Au3": {"Vzz_1e21_V_per_m2": -6.01, "asymmetry": 0.63, "Vzz_axis": "at right angles to c", "isotope": "197Au", "quadrupole_coupling_size_MHz": 79.5, "highest_NQR_line_MHz": 42.3}, "Al1": {"Vzz_1e21_V_per_m2": -2.31, "asymmetry": 0.0, "isotope": "27Al", "quadrupole_coupling_size_MHz": 8.2, "highest_NQR_line_MHz": 2.46}, "Al2": {"Vzz_1e21_V_per_m2": 0.11, "asymmetry": 0.29, "isotope": "27Al", "quadrupole_coupling_size_MHz": 0.374, "highest_NQR_line_MHz": 0.11}, "Ge": {"Vzz_1e21_V_per_m2": -5.66, "asymmetry": 0.0, "isotope": "73Ge", "quadrupole_coupling_size_MHz": 26.8, "highest_NQR_line_MHz": 4.47}}}, "structure": {"cell": {"a": 4.477, "c": 10.402}, "sites": [["La", "2g", 0, 0.5, 0.2525], ["Au", "1a", 0, 0, 0], ["Au", "1b", 0.5, 0.5, 0], ["Au", "2g", 0, 0.5, 0.6305], ["Al", "1c", 0.5, 0.5, 0.5], ["Al", "2g", 0, 0.5, 0.874], ["Ge", "1d", 0, 0, 0.5]], "relaxed_in": "r²SCAN", "starting_structure": "a calculated one from the Alexandria database"}, "ground_state": {"method": "r²SCAN", "program": "dft", "energy_above_hull_meV_per_atom": 38, "magnetic_order": "none"}, "notes_on_the_results": {"notes": ["At Au2, a coarser mesh of k-points changes the gradient by 6%.", "By Löwdin's projections in the DFT code, Au1's d orbitals hold 9.58 electrons, and dxy + dx²−y² − (dxz + dyz)/2 − dz² is +0.02, with z along the axis of Vzz; Au2's d orbitals hold 9.59 electrons, and dxy + dx²−y² − (dxz + dyz)/2 − dz² is +0.01, with z along the axis of Vzz; Au3's d orbitals hold 9.52 electrons, and dxy + dx²−y² − (dxz + dyz)/2 − dz² is 0.00, with z along the axis of Vzz. These counts move charge from anions to cations, so they compare only between sites with like neighbours, and to about 0.03 electron. A positive imbalance makes Vzz more positive, but uneven p orbitals, which aren't counted, often outweigh it.", "The gradient at Au1, Au2 and Au3 is less sure than the known error says. Those of linear gold(I) were 11 to 38% too small, and those of square-planar gold(III) up to 1.9 mm/s off, most of all where the measured one is near zero.", "At La, Al1, Al2 and Ge, a coarser mesh of k-points may change the gradient by up to a quarter, or by 0.04 × 10²¹ V/m² where it is small."]}, "run_times": {"this_property": ["r²SCAN single point with electric field gradients (10 atoms, 1,960 k-points): 1.9 min on 4 vCPUs (Intel Xeon).", "r²SCAN single point with electric field gradients on a coarser k-mesh as a check (10 atoms, 864 k-points): 1.7 min on 4 vCPUs (Intel Xeon).", "r²SCAN single point (10 atoms, 432 k-points): 36 s on 4 vCPUs (AMD EPYC).", "Together these used 17 vCPU-minutes."]}}